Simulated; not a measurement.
{"formula": "Cs2P3", "space_group": "Fmmm", "property": "Bader charges", "method": {"name": "r²SCAN+rVV10, with Bader's analysis of the density", "program": "our DFT code", "known_error": "In our tests on over 100 crystals, our DFT code's and VASP's mean charges of an element differed by 0.01 e in the median, and by about 0.3 e at most, in perchlorates, where our DFT code's match a calculation with all the electrons."}, "notes": ["A Bader charge is not an oxidation state: in a salt it's usually smaller, and in an alloy it also counts how the atoms share the space.", "Our own script averages the atoms' charges, and gives any maximum of the density on a bond between two like atoms of a non-metal or metalloid to those atoms."], "caution": "The crystal's structure or ground state is in some doubt; see the notes after the results.", "structure": {"cell": {"a": 9.389, "b": 9.996, "c": 14.922}, "sites": [["Cs", "8f", 0.25, 0.25, 0.25], ["Cs", "8h", 0, 0.2135, 0], ["P", "8i", 0, 0, 0.355], ["P", "16n", 0.1977, 0, 0.428]], "relaxed_in": "r²SCAN+rVV10", "starting_structure": "a measured one from the Crystallography Open Database"}, "values": {"mean_charges_e": {"Cs": 0.76, "P": -0.5}, "mean_basin_volumes_Å3": {"Cs": 39.6, "P": 30.9}}, "ground_state": {"method": "r²SCAN+rVV10", "program": "our DFT code", "energy_above_hull_meV_per_atom": 0, "magnetic_order": "none"}, "notes_on_the_results": {"notes": ["The remaining notes are on the crystal's structure and ground state.", "At its size, the gap in r²SCAN+rVV10 is typically 20 to 40% too narrow, by our tests, and can be under half the real one."]}, "run_times": {"this_property": ["Our DFT code, r²SCAN+rVV10 single point with Bader charges (10 atoms, 128 k-points): 22 s on 4 vCPUs (AMD EPYC)."]}}